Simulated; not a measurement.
{"material": "amorphous SiO₂/largely crystalline HfO₂ with an oxide layer of 75% Zr and 25% Ge", "family": "dipole layers between amorphous silica and largely crystalline hafnia", "design": {"dopant": "Zr", "codopant": "Ge", "share": 25}, "added_cations_1e14_per_cm2": {"Ge": 1.81, "Zr": 5.44}, "method": "Learned potentials made this structure. NEP89 quenched the two films, and PET-MAD relaxed them, and then, with every mass set to 25 u, melted the middle of the stack at 5000 K, held it at 3200 K for 4.5 ps, cooled it to 1400 K in 9 ps and then to 100 K, and relaxed it. r²SCAN at 500 eV (PAW, Γ point, dipole correction) then relaxed it for up to 12 steps, towards 0.12 eV/Å. Atoms tagged 0 stayed where the potentials put them, and those tagged 2 moved as one body. The undoped stacks' and crystalline oxides' values were calculated beforehand in the DFT code, with the same PAW files. A threshold shift is the vacuum step of a blank, which is the same stack with a layer of HfO₂, less this stack's.", "check_against_measurements": "This method missed its check: for six elements, differences between mean shifts were 0.32 V off, where 0.25 was allowed and predicting no change gives 0.44. That supports a large change's direction, and not its size. The other quantities are unchecked. No measured shift was compared for Ge. No measured shift was compared for Zr.", "limits": "There is no silicon channel, gate metal or fixed charge, and the layer was put at the interface by hand. The potentials have no explicit long-range electrostatics. PET-MAD's energies favour large dipoles more than r²SCAN's do, so it probably exaggerates differences between layers. The slab's free faces can set its gap. The melt's height is fixed by an assumed volume for each oxide, which the added thickness mostly repeats.", "note": "This is one small glass. Its step scatters from glass to glass by 0.6 to 1.2 V, depending on the layer, so only the mean of many is a prediction. A state's shares are as the DFT code divides it among the atoms, and another division would give other shares.", "zero_of_the_shifts": "The blank only adds HfO₂ to HfO₂, which should shift nothing, yet its vacuum step lies 0.26 ± 0.05 V from that of the stack with no layer, for an unknown cause. So the zero of these shifts is unsure by about that much, and those from the blank were mostly more negative than the measured ones. This layer's mean shift is negative from the blank and positive from the stack with no layer, so the calculation doesn't show which way it moves a threshold.", "threshold_shift_of_all_cells_V": {"mean": -0.097, "standard_error": 0.07, "cells": 127, "mean_from_the_stack_with_no_layer": 0.168}, "r2SCAN": {"vacuum_step_hafnia_less_silica_eV": -1.629, "slab_gap_eV": 4.323, "highest_filled_state_shares": {"Si": 0.0, "O": 0.94, "Hf": 0.05, "Zr": 0.01, "Ge": 0.0}, "lowest_empty_state_shares": {"Si": 0.0, "O": 0.44, "Hf": 0.25, "Zr": 0.18, "Ge": 0.12}, "threshold_shift_V": 0.15, "largest_force_left_eV_per_angstrom": 0.046, "dopants": {"Ge": {"effective_coordination_number": 4.32, "oxygen_bond_angstrom": 1.791, "share_of_its_oxygens_on_Si": 0.12, "share_of_its_oxygens_on_Hf": 0.62}, "Zr": {"effective_coordination_number": 5.36, "oxygen_bond_angstrom": 2.09, "share_of_its_oxygens_on_Si": 0.21, "share_of_its_oxygens_on_Hf": 0.75}}, "Si_O_Si_bridges": 44, "oxygens_on_one_Si": 8, "O_O_bonds": 0}, "structure_from_the_learned_potentials": {"cell_angstrom": [10.5, 10.5, 29.0], "elements": "Si O Si O O O O O O Si O O Si O O O Si O O O Si O O O Si O O O O O Si O Si Si Si Si Si Si O O O O O Si Si O O O Si O O Si O Si Si O O Si O Si O O O O Si O O O O O Si O O Hf O O O O O O O O Hf Hf O Hf O O Hf O O O O O O O O O Hf Hf Hf Hf Hf Hf Hf O Hf O O O O O Hf Hf Hf Hf O O O Hf O O O Hf O O O Hf O O O O O Hf Hf O O O O Hf O Hf O O O O O Zr Zr O O Ge O Zr Zr O Zr O Zr O O O O Ge O O O O", "tags": "001010011000010001111111000001010000111000110110110101100110010001101110211221221112112121212112221212111221111211212211222211222212122112121221111111111111111111111111", "positions_angstrom": [[4.132, 8.754, 5.9], [2.688, 8.373, 5.198], [1.542, 8.798, 13.368], [7.721, 10.191, 6.261], [8.074, 8.059, 12.566], [3.812, 10.216, 6.508], [1.936, 1.716, 6.018], [3.882, 2.708, 10.19], [4.363, 8.411, 11.838], [5.612, 3.394, 6.612], [0.353, 2.418, 8.108], [10.269, 0.332, 6.614], [8.254, 7.881, 8.435], [9.363, 2.767, 10.303], [8.756, 3.938, 7.87], [3.432, 5.638, 8.318], [9.342, 2.672, 8.702], [1.662, 1.436, 10.646], [1.323, 5.402, 12.599], [6.206, 1.678, 10.329], [4.263, 7.447, 13.106], [5.73, 4.295, 10.743], [8.337, 0.386, 10.933], [1.522, 6.462, 10.141], [0.407, 1.832, 6.57], [3.043, 1.366, 8.288], [9.001, 9.326, 8.418], [4.945, 4.82, 6.188], [0.233, 7.231, 5.52], [0.756, 7.975, 12.214], [9.237, 6.753, 5.958], [3.664, 7.981, 9.456], [8.638, 3.799, 6.244], [2.546, 6.866, 8.943], [3.883, 5.871, 6.763], [1.753, 7.31, 6.045], [0.69, 6.49, 11.567], [6.71, 0.263, 11.011], [3.72, 10.483, 10.358], [9.83, 2.774, 5.743], [2.514, 5.866, 5.868], [5.71, 3.415, 8.216], [8.043, 2.455, 12.566], [1.448, 1.137, 12.223], [7.04, 8.724, 6.042], [6.422, 0.067, 12.646], [2.018, 10.19, 12.672], [8.46, 1.379, 8.224], [5.425, 3.022, 9.808], [10.354, 1.296, 12.404], [4.424, 7.41, 6.788], [8.14, 6.824, 11.491], [5.634, 8.903, 5.238], [5.72, 4.855, 12.272], [9.048, 1.738, 11.537], [9.16, 6.843, 7.581], [8.917, 5.226, 5.53], [3.066, 1.361, 9.869], [7.899, 7.324, 9.933], [3.354, 1.25, 6.719], [6.888, 8.104, 7.564], [9.62, 6.15, 11.395], [7.098, 3.296, 5.947], [4.581, 2.198, 6.208], [8.854, 0.055, 7.374], [2.312, 2.199, 13.106], [6.026, 9.512, 10.196], [1.863, 7.658, 7.665], [7.099, 5.75, 12.174], [4.486, 5.889, 12.646], [4.442, 9.05, 10.385], [8.114, 7.74, 5.295], [9.235, 1.669, 23.748], [9.786, 10.142, 15.759], [8.112, 5.15, 20.089], [6.426, 1.667, 23.798], [9.236, 5.171, 23.745], [0.142, 5.189, 19.869], [1.496, 3.418, 21.986], [3.991, 8.668, 23.749], [5.597, 6.757, 17.987], [5.394, 5.216, 19.959], [1.691, 8.683, 18.214], [0.03, 10.416, 23.374], [10.421, 9.708, 17.624], [4.203, 3.417, 19.694], [3.986, 1.674, 23.744], [8.171, 3.34, 18.171], [7.864, 1.669, 22.275], [2.938, 1.786, 20.215], [4.027, 6.917, 21.789], [0.173, 6.868, 17.755], [9.242, 8.67, 23.748], [2.78, 1.565, 16.064], [2.501, 4.438, 14.999], [3.983, 5.172, 23.749], [6.425, 5.167, 23.799], [4.021, 3.425, 21.789], [6.807, 5.185, 18.503], [5.28, 6.918, 23.375], [9.254, 3.37, 16.174], [2.615, 5.169, 22.273], [9.537, 3.353, 19.662], [9.463, 7.001, 19.694], [4.273, 6.979, 19.608], [6.746, 3.418, 21.985], [0.033, 6.918, 23.37], [0.078, 1.593, 19.314], [8.133, 8.68, 20.103], [2.327, 0.151, 18.452], [8.16, 1.664, 20.124], [9.272, 3.417, 21.791], [4.254, 10.364, 16.207], [1.455, 1.85, 17.698], [7.863, 5.169, 22.274], [3.996, 0.081, 19.694], [9.275, 10.417, 21.791], [1.177, 5.169, 23.796], [7.524, 2.568, 15.664], [9.417, 10.294, 19.546], [1.176, 1.667, 23.802], [6.432, 8.67, 23.8], [6.75, 10.417, 21.982], [5.276, 3.419, 23.372], [8.579, 5.307, 16.35], [2.728, 3.442, 18.178], [6.751, 6.92, 21.988], [5.283, 10.417, 23.373], [1.499, 10.419, 21.986], [4.026, 10.415, 21.792], [8.087, 7.002, 18.189], [9.276, 6.92, 21.788], [5.452, 1.692, 20.041], [2.618, 8.67, 22.275], [2.612, 1.669, 22.275], [7.867, 10.456, 18.123], [8.691, 8.221, 15.744], [1.502, 6.92, 21.98], [2.743, 6.849, 18.254], [0.026, 3.417, 23.375], [0.188, 8.621, 19.821], [7.868, 8.669, 22.276], [1.183, 8.667, 23.798], [2.876, 5.132, 20.13], [2.908, 8.697, 20.045], [5.638, 3.484, 18.133], [5.341, 8.838, 19.439], [1.608, 5.168, 18.496], [7.143, 8.926, 14.073], [0.604, 9.318, 14.592], [6.015, 9.255, 16.21], [1.0, 5.045, 14.289], [4.945, 1.216, 14.735], [6.741, 8.59, 18.005], [3.468, 2.734, 14.531], [2.903, 9.02, 16.607], [6.745, 1.739, 18.532], [5.475, 7.874, 14.07], [6.807, 1.849, 13.975], [0.372, 6.494, 15.091], [8.123, 0.142, 14.682], [5.01, 0.575, 17.886], [0.227, 3.702, 17.746], [9.567, 6.744, 16.287], [10.37, 1.539, 16.321], [2.82, 7.848, 13.784], [5.501, 3.59, 13.366], [10.287, 3.836, 14.568]]}, "structure_after_r2SCAN": {"cell_angstrom": [10.5, 10.5, 29.0], "elements": "Si O Si O O O O O O Si O O Si O O O Si O O O Si O O O Si O O O O O Si O Si Si Si Si Si Si O O O O O Si Si O O O Si O O Si O Si Si O O Si O Si O O O O Si O O O O O Si O O Hf O O O O O O O O Hf Hf O Hf O O Hf O O O O O O O O O Hf Hf Hf Hf Hf Hf Hf O Hf O O O O O Hf Hf Hf Hf O O O Hf O O O Hf O O O Hf O O O O O Hf Hf O O O O Hf O Hf O O O O O Zr Zr O O Ge O Zr Zr O Zr O Zr O O O O Ge O O O O", "tags": "001010011000010001111111000001010000111000110110110101100110010001101110211221221112112121212112221212111221111211212211222211222212122112121221111111111111111111111111", "positions_angstrom": [[4.132, 8.754, 5.9], [2.688, 8.373, 5.198], [1.618, 8.995, 13.253], [7.721, 10.191, 6.261], [8.051, 8.21, 12.456], [3.812, 10.216, 6.508], [1.936, 1.716, 6.018], [3.916, 2.695, 10.219], [4.581, 8.51, 11.807], [5.612, 3.394, 6.612], [0.353, 2.418, 8.108], [10.269, 0.332, 6.614], [8.254, 7.881, 8.435], [9.402, 2.822, 10.29], [8.756, 3.938, 7.87], [3.432, 5.638, 8.318], [9.342, 2.672, 8.702], [1.642, 1.46, 10.568], [1.477, 5.66, 12.466], [6.279, 1.774, 10.287], [4.33, 7.542, 13.053], [5.723, 4.392, 10.669], [8.375, 0.466, 10.958], [1.447, 6.517, 10.046], [0.407, 1.832, 6.57], [3.043, 1.366, 8.288], [9.001, 9.326, 8.418], [4.945, 4.82, 6.188], [0.233, 7.231, 5.52], [0.861, 8.232, 12.025], [9.237, 6.753, 5.958], [3.68, 7.966, 9.491], [8.638, 3.799, 6.244], [2.546, 6.866, 8.943], [3.883, 5.871, 6.763], [1.753, 7.31, 6.045], [0.725, 6.705, 11.49], [6.742, 0.344, 10.932], [3.714, 10.483, 10.336], [9.83, 2.774, 5.743], [2.514, 5.866, 5.868], [5.71, 3.415, 8.216], [8.058, 2.624, 12.498], [1.485, 1.321, 12.168], [7.04, 8.724, 6.042], [6.376, 0.184, 12.545], [2.147, 10.437, 12.696], [8.46, 1.379, 8.224], [5.433, 3.074, 9.793], [10.39, 1.427, 12.42], [4.424, 7.41, 6.788], [8.167, 6.931, 11.471], [5.634, 8.903, 5.238], [5.75, 5.007, 12.166], [9.075, 1.83, 11.538], [9.16, 6.843, 7.581], [8.917, 5.226, 5.53], [3.076, 1.369, 9.857], [7.889, 7.329, 9.91], [3.354, 1.25, 6.719], [6.888, 8.104, 7.564], [9.665, 6.316, 11.449], [7.098, 3.296, 5.947], [4.581, 2.198, 6.208], [8.854, 0.055, 7.374], [2.33, 2.526, 12.863], [6.063, 9.619, 10.072], [1.863, 7.658, 7.665], [7.143, 5.84, 12.13], [4.48, 5.99, 12.527], [4.501, 9.087, 10.329], [8.114, 7.74, 5.295], [9.544, 2.126, 23.269], [9.832, 10.506, 15.497], [8.418, 5.623, 19.62], [6.735, 2.124, 23.319], [9.545, 5.629, 23.267], [0.463, 5.6, 19.417], [1.805, 3.875, 21.508], [4.301, 9.125, 23.27], [5.927, 7.205, 17.535], [5.685, 5.656, 19.486], [1.975, 9.092, 17.778], [0.34, 10.873, 22.896], [10.731, 10.159, 17.28], [4.498, 3.868, 19.21], [4.296, 2.131, 23.265], [8.439, 3.768, 17.823], [8.173, 2.126, 21.796], [3.214, 2.206, 19.725], [4.336, 7.374, 21.31], [0.43, 7.266, 17.349], [9.551, 9.127, 23.27], [2.856, 1.966, 15.658], [2.485, 4.747, 14.892], [4.292, 5.629, 23.271], [6.734, 5.624, 23.32], [4.33, 3.882, 21.31], [7.118, 5.606, 18.018], [5.59, 7.375, 22.896], [9.351, 3.666, 15.85], [2.924, 5.627, 21.794], [9.849, 3.789, 19.237], [9.796, 7.436, 19.258], [4.573, 7.403, 19.134], [7.056, 3.876, 21.506], [0.342, 7.376, 22.892], [0.398, 2.014, 18.925], [8.423, 9.123, 19.626], [2.804, 0.561, 17.829], [8.456, 2.05, 19.646], [9.582, 3.874, 21.312], [4.205, 10.825, 15.945], [1.662, 2.289, 17.286], [8.172, 5.626, 21.796], [4.35, 0.545, 19.239], [9.584, 10.874, 21.312], [1.486, 5.626, 23.317], [7.588, 2.705, 15.632], [9.696, 10.722, 19.106], [1.485, 2.124, 23.323], [6.742, 9.127, 23.322], [7.059, 10.875, 21.504], [5.585, 3.876, 22.894], [8.589, 5.619, 16.075], [2.972, 3.854, 17.733], [7.06, 7.377, 21.509], [5.592, 10.874, 22.894], [1.809, 10.876, 21.508], [4.335, 10.872, 21.313], [8.441, 7.456, 17.717], [9.585, 7.377, 21.31], [5.753, 2.173, 19.562], [2.928, 9.127, 21.796], [2.921, 2.126, 21.797], [8.217, 10.87, 17.563], [8.681, 8.596, 15.51], [1.811, 7.377, 21.502], [3.036, 7.272, 17.79], [0.336, 3.874, 22.896], [0.496, 9.047, 19.429], [8.177, 9.126, 21.797], [1.492, 9.124, 23.319], [3.172, 5.585, 19.644], [3.204, 9.157, 19.57], [5.91, 3.944, 17.652], [5.633, 9.278, 18.978], [1.891, 5.596, 17.994], [7.089, 9.124, 13.916], [0.605, 9.512, 14.418], [6.069, 9.678, 15.819], [1.018, 5.346, 14.111], [4.923, 1.525, 14.418], [6.994, 9.044, 17.509], [3.574, 3.172, 14.167], [2.986, 9.323, 16.058], [7.038, 2.173, 17.998], [5.552, 7.847, 14.044], [6.852, 1.971, 13.899], [0.287, 6.8, 14.779], [8.169, 0.405, 14.403], [5.348, 1.007, 17.449], [0.445, 4.109, 17.284], [9.57, 7.104, 16.066], [10.493, 1.908, 15.968], [2.861, 7.984, 13.629], [5.547, 3.795, 13.288], [10.275, 4.144, 14.207]]}, "run_times": ["melt and quench of 2 cells with the learned potential PET-MAD, 64 runs (168 atoms): 2,061 to 4,903 s each on 4 vCPUs (AMD EPYC, Intel Xeon).", "r²SCAN relaxation, 128 runs (168 atoms): 101 to 600 s each on 16 vCPUs (AMD EPYC, Intel Xeon).", "HSE06 single point, 4 runs (168 atoms): 434 to 776 s each on 16 vCPUs (AMD EPYC, Intel Xeon)."]}